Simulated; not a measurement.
{"formula": "Mn2As", "space_group": "Pm", "property": "electric field gradients and quadrupole couplings", "method": {"name": "r²SCAN", "program": "dft", "known_error": "In our tests on 74 crystals, none a known magnet or with a U, 83 quadrupole couplings lay typically 10% from the measured ones, but small ones can be far off, and in four salts with nearly degenerate d orbitals Fe's Mössbauer splittings were mostly 1.6 to 3 times too large."}, "notes": ["The gradients are for atoms at rest. Vzz is the tensor's principal value of largest size. A coupling is the size of eQVzz/h, for the isotope's tabulated quadrupole moment Q (Stone, IAEA, INDC(NDS)-0833, 2021). A site's number counts its element's sites in the structure's order.", "The gradients are those of the magnetic state, whose order, uneven filling of the orbitals or slight distortion can give a site a gradient or an asymmetry that the structure's symmetry forbids. Where it makes a site's atoms differ, the largest is given. An NQR line leaves out the hyperfine field of that order, which would split it.", "The remaining notes are on the crystal's structure and ground state.", "r²SCAN can give a metal moments that are too large, or that the real one lacks, and can choose the wrong order.", "r²SCAN's large moments on Mn made several metals' volumes over 5% too large in our tests."], "caution": "Some of these results are doubtful; see the notes after them.", "structure": {"cell": {"a": 6.475, "b": 3.769, "c": 6.492, "beta": 119.52}, "sites": [["Mn", "1a", 0, 0, 0], ["Mn", "1a", 0.237, 0, 0.7268], ["Mn", "1a", 0.4989, 0, 0.2386], ["Mn", "1b", 0.2468, 0.5, 0.4024], ["Mn", "1b", 0.6552, 0.5, 0.9811], ["Mn", "1b", 0.8378, 0.5, 0.5988], ["As", "1a", 0.5811, 0, 0.6513], ["As", "1a", 0.909, 0, 0.3224], ["As", "1b", 0.2496, 0.5, 0.9908]], "relaxed_in": "r²SCAN", "starting_structure": "a calculated one from the Materials Cloud three-dimensional crystals database, as copied in the data set Massive Atomic Diversity"}, "values": {"sites": {"Mn1": {"Vzz_1e21_V_per_m2": 2.23, "asymmetry": 0.49, "isotope": "55Mn", "quadrupole_coupling_size_MHz": 17.8, "highest_NQR_line_MHz": 5.11}, "Mn2": {"Vzz_1e21_V_per_m2": 0.68, "asymmetry": 0.79, "isotope": "55Mn", "quadrupole_coupling_size_MHz": 5.46, "highest_NQR_line_MHz": 1.49}, "Mn3": {"Vzz_1e21_V_per_m2": -3.2, "asymmetry": 0.23, "isotope": "55Mn", "quadrupole_coupling_size_MHz": 25.5, "highest_NQR_line_MHz": 7.57}, "Mn4": {"Vzz_1e21_V_per_m2": -0.67, "asymmetry": 0.17, "isotope": "55Mn", "quadrupole_coupling_size_MHz": 5.33, "highest_NQR_line_MHz": 1.59}, "Mn5": {"Vzz_1e21_V_per_m2": -1.19, "asymmetry": 0.92, "isotope": "55Mn", "quadrupole_coupling_size_MHz": 9.52, "highest_NQR_line_MHz": 2.55}, "Mn6": {"Vzz_1e21_V_per_m2": -0.5, "asymmetry": 0.95, "isotope": "55Mn", "quadrupole_coupling_size_MHz": 3.96, "highest_NQR_line_MHz": 1.06}, "As1": {"Vzz_1e21_V_per_m2": -1.55, "asymmetry": 0.81, "Vzz_axis": "along c (towards a neighbouring Mn)", "isotope": "75As", "quadrupole_coupling_size_MHz": 11.7, "highest_NQR_line_MHz": 6.43}, "As2": {"Vzz_1e21_V_per_m2": 4.41, "asymmetry": 0.09, "Vzz_axis": "along b", "isotope": "75As", "quadrupole_coupling_size_MHz": 33.1, "highest_NQR_line_MHz": 16.6}, "As3": {"Vzz_1e21_V_per_m2": -4.78, "asymmetry": 0.67, "Vzz_axis": "along b", "isotope": "75As", "quadrupole_coupling_size_MHz": 35.9, "highest_NQR_line_MHz": 19.3}}}, "ground_state": {"method": "r²SCAN", "program": "dft", "energy_above_hull_meV_per_atom": 40, "magnetic_order": "antiferromagnetic", "kind_of_order_is_decided_in_this_method": false}, "notes_on_the_results": {"notes": ["By Löwdin's projections, As1's p orbital along the axis of Vzz holds 1.43 electrons, and the two across it 1.44 each on average; As2's p orbital along the axis of Vzz holds 1.43 electrons, and the two across it 1.43 each on average; As3's p orbital along the axis of Vzz holds 1.43 electrons, and the two across it 1.43 each on average. These counts move charge from anions to cations, so they compare only between sites with like neighbours, and to about 0.03 electron. In our tests an imbalance of under 0.2 electron followed the gradient poorly.", "At Mn1, Mn2, Mn3, Mn4, Mn5 and Mn6, a coarser mesh of k-points may change the gradient by up to a quarter, or by 0.04 × 10²¹ V/m² where it is small.", "Where the asymmetry is near 1, Vzz's sign and axis say little.", "The remaining notes are on the crystal's structure and ground state.", "The crystal's relaxation began in space group P-62m with 9 atoms in the primitive cell, and didn't keep that symmetry.", "The crystal lies 40 meV per atom above another structure of this formula, a measured one (COD 9008324) in space group P4/nmm.", "The magnetic order is undecided, since the lowest states are too close to rank with confidence."]}, "run_times": {"this_property": ["r²SCAN single point with electric field gradients, 2 runs (18 atoms, spin-polarised): 90 s (336 k-points) and 2.5 min (672 k-points) on 16 vCPUs (AMD EPYC).", "r²SCAN single point (18 atoms, 448 k-points, spin-polarised): 3.1 min on 16 vCPUs (AMD EPYC).", "Together these used 1.9 vCPU-hours."]}}